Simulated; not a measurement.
{"material": "amorphous SiO₂/largely crystalline HfO₂ with an oxide layer of 75% Mo and 25% In", "family": "dipole layers between amorphous silica and largely crystalline hafnia", "design": {"dopant": "Mo", "codopant": "In", "share": 25}, "added_cations_1e14_per_cm2": {"In": 1.81, "Mo": 5.44}, "method": "Learned potentials made this structure. NEP89 quenched the two films, and PET-MAD relaxed them, and then, with every mass set to 25 u, melted the middle of the stack at 5000 K, held it at 3200 K for 4.5 ps, cooled it to 1400 K in 9 ps and then to 100 K, and relaxed it. r²SCAN at 500 eV (PAW, Γ point, dipole correction) then relaxed it for up to 12 steps, towards 0.12 eV/Å. Atoms tagged 0 stayed where the potentials put them, and those tagged 2 moved as one body. The undoped stacks' and crystalline oxides' values were calculated beforehand in the DFT code, with the same PAW files. A threshold shift is the vacuum step of a blank, which is the same stack with a layer of HfO₂, less this stack's.", "check_against_measurements": "This method missed its check: for six elements, differences between mean shifts were 0.32 V off, where 0.25 was allowed and predicting no change gives 0.44. That supports a large change's direction, and not its size. The other quantities are unchecked. No measured shift was compared for In. No measured shift was compared for Mo.", "limits": "There is no silicon channel, gate metal or fixed charge, and the layer was put at the interface by hand. The potentials have no explicit long-range electrostatics. PET-MAD's energies favour large dipoles more than r²SCAN's do, so it probably exaggerates differences between layers. The slab's free faces can set its gap. The melt's height is fixed by an assumed volume for each oxide, which the added thickness mostly repeats.", "note": "This is one small glass. Its step scatters from glass to glass by 0.6 to 1.2 V, depending on the layer, so only the mean of many is a prediction. A state's shares are as the DFT code divides it among the atoms, and another division would give other shares.", "zero_of_the_shifts": "The blank only adds HfO₂ to HfO₂, which should shift nothing, yet its vacuum step lies 0.26 ± 0.05 V from that of the stack with no layer, for an unknown cause. So the zero of these shifts is unsure by about that much, and those from the blank were mostly more negative than the measured ones.", "threshold_shift_of_all_cells_V": {"mean": -0.289, "standard_error": 0.073, "cells": 125, "mean_from_the_stack_with_no_layer": -0.028}, "r2SCAN": {"vacuum_step_hafnia_less_silica_eV": -2.105, "slab_gap_eV": 2.545, "highest_filled_state_shares": {"Si": 0.04, "O": 0.95, "Hf": 0.0, "In": 0.01, "Mo": 0.0}, "lowest_empty_state_shares": {"Si": 0.0, "O": 0.41, "Hf": 0.07, "In": 0.0, "Mo": 0.52}, "threshold_shift_V": 0.625, "largest_force_left_eV_per_angstrom": 0.111, "dopants": {"In": {"effective_coordination_number": 3.96, "oxygen_bond_angstrom": 2.067, "share_of_its_oxygens_on_Si": 0.71, "share_of_its_oxygens_on_Hf": 0.14}, "Mo": {"effective_coordination_number": 4.19, "oxygen_bond_angstrom": 1.791, "share_of_its_oxygens_on_Si": 0.04, "share_of_its_oxygens_on_Hf": 0.88}}, "Si_O_Si_bridges": 43, "oxygens_on_one_Si": 10, "O_O_bonds": 0}, "structure_from_the_learned_potentials": {"cell_angstrom": [10.5, 10.5, 30.0], "elements": "Si O Si O O O O O O Si O O Si O O O Si O O O Si O O O Si O O O O O Si O Si Si Si Si Si Si O O O O O Si Si O O O Si O O Si O Si Si O O Si O Si O O O O Si O O O O O Si O O Hf O O O O O O O O Hf Hf O Hf O O Hf O O O O O O O O O Hf Hf Hf Hf Hf Hf Hf O Hf O O O O O Hf Hf Hf Hf O O O Hf O O O Hf O O O Hf O O O O O Hf Hf O O O O Hf O Hf O O O O O O In O Mo O In O O O O Mo O O O Mo Mo Mo O O O Mo O O O O O", "tags": "00101001100001000111111100000101000011100011011011010110011001000110111021122122111211212121211222121211122111121121221122221122221212211212122111111111111111111111111111111", "positions_angstrom": [[4.132, 8.754, 5.725], [2.688, 8.373, 5.023], [10.07, 0.025, 11.695], [7.721, 10.191, 6.086], [0.062, 6.961, 12.145], [3.812, 10.216, 6.332], [1.936, 1.716, 5.843], [4.377, 2.946, 10.066], [6.139, 0.502, 11.637], [5.612, 3.394, 6.437], [0.353, 2.418, 7.933], [10.269, 0.332, 6.439], [8.254, 7.881, 8.26], [9.563, 3.184, 10.012], [8.756, 3.938, 7.695], [3.432, 5.638, 8.143], [9.342, 2.672, 8.526], [1.89, 2.327, 10.325], [2.509, 2.157, 12.884], [6.968, 2.518, 10.329], [3.553, 7.808, 11.265], [6.263, 5.007, 10.038], [4.42, 2.209, 14.5], [1.364, 6.217, 9.66], [0.407, 1.832, 6.395], [3.043, 1.366, 8.113], [9.001, 9.326, 8.243], [4.945, 4.82, 6.013], [0.233, 7.231, 5.344], [8.607, 5.439, 11.384], [9.237, 6.753, 5.783], [3.278, 7.938, 9.694], [8.638, 3.799, 6.068], [2.546, 6.866, 8.768], [3.883, 5.871, 6.588], [1.753, 7.31, 5.87], [0.656, 8.434, 12.014], [3.294, 1.242, 13.923], [3.737, 0.466, 10.464], [9.83, 2.774, 5.567], [2.514, 5.866, 5.693], [5.71, 3.415, 8.041], [0.2, 1.419, 12.117], [1.334, 2.546, 11.849], [7.04, 8.724, 5.867], [0.66, 4.346, 16.475], [10.272, 9.464, 12.982], [8.46, 1.379, 8.049], [5.842, 3.487, 9.638], [8.614, 0.388, 11.084], [4.424, 7.41, 6.613], [7.276, 6.077, 10.724], [5.634, 8.903, 5.063], [5.17, 6.427, 12.945], [7.418, 1.423, 11.432], [9.16, 6.843, 7.406], [8.917, 5.226, 5.355], [3.262, 1.809, 9.674], [7.794, 7.242, 9.685], [3.354, 1.25, 6.544], [6.888, 8.104, 7.388], [2.316, 8.376, 12.267], [7.098, 3.296, 5.771], [4.581, 2.198, 6.032], [8.854, 0.055, 7.198], [0.389, 9.447, 10.722], [4.058, 0.003, 13.092], [1.863, 7.658, 7.49], [6.567, 6.678, 12.08], [4.0, 6.351, 11.772], [4.701, 10.37, 11.594], [8.114, 7.74, 5.12], [9.136, 1.527, 24.923], [9.063, 6.831, 20.743], [8.536, 5.108, 17.118], [6.327, 1.524, 24.973], [9.137, 5.029, 24.92], [8.834, 4.347, 14.039], [1.397, 3.276, 23.161], [3.892, 8.525, 24.924], [10.274, 6.503, 15.369], [9.59, 8.916, 16.917], [1.601, 5.28, 19.658], [10.431, 10.274, 24.55], [8.968, 7.394, 18.761], [4.013, 3.176, 20.912], [3.887, 1.532, 24.919], [8.262, 5.013, 21.264], [7.764, 1.526, 23.45], [7.774, 1.748, 21.264], [3.928, 6.775, 22.964], [3.639, 5.69, 18.892], [9.143, 8.528, 24.923], [3.1, 0.472, 18.82], [8.275, 2.796, 18.944], [3.884, 5.029, 24.924], [6.326, 5.025, 24.974], [3.922, 3.283, 22.964], [4.557, 4.003, 15.277], [5.181, 6.776, 24.55], [0.438, 10.251, 21.184], [2.516, 5.027, 23.448], [9.234, 3.12, 20.807], [9.621, 3.543, 17.506], [5.655, 6.993, 21.183], [6.647, 3.276, 23.16], [10.434, 6.776, 24.545], [0.009, 1.641, 20.974], [4.401, 9.22, 16.189], [6.813, 0.072, 15.43], [4.758, 8.581, 20.59], [9.173, 3.275, 22.966], [3.288, 8.88, 14.544], [3.777, 10.296, 20.741], [7.764, 5.026, 23.449], [6.785, 1.536, 19.503], [9.176, 10.274, 22.966], [1.078, 5.027, 24.971], [5.394, 4.929, 16.989], [8.567, 7.01, 16.524], [1.077, 1.525, 24.977], [6.333, 8.528, 24.975], [6.65, 10.275, 23.158], [5.177, 3.276, 24.548], [5.807, 0.416, 18.061], [5.164, 1.355, 20.742], [6.652, 6.777, 23.163], [5.184, 10.274, 24.548], [1.4, 10.276, 23.161], [3.927, 10.273, 22.967], [0.495, 6.485, 20.625], [9.177, 6.778, 22.963], [8.177, 10.462, 18.905], [2.52, 8.527, 23.45], [2.513, 1.527, 23.45], [2.714, 1.507, 21.408], [2.562, 4.73, 21.32], [1.403, 6.778, 23.156], [2.614, 3.239, 19.301], [10.427, 3.275, 24.55], [9.085, 2.269, 15.851], [7.769, 8.526, 23.451], [1.084, 8.525, 24.973], [2.876, 5.127, 15.429], [1.452, 6.446, 17.803], [6.942, 8.287, 17.124], [9.648, 8.871, 20.671], [3.428, 2.642, 16.784], [0.034, 4.994, 10.562], [0.745, 1.922, 17.639], [1.402, 6.001, 16.091], [7.403, 7.968, 21.321], [8.955, 6.389, 13.308], [0.867, 4.028, 12.135], [7.766, 7.051, 14.766], [5.162, 4.973, 20.923], [2.488, 0.253, 14.901], [9.461, 9.272, 18.652], [0.496, 10.078, 19.031], [4.72, 7.659, 13.885], [2.173, 9.146, 21.232], [6.035, 9.752, 16.694], [5.275, 5.088, 18.757], [2.441, 1.948, 18.035], [2.051, 7.624, 15.324], [10.466, 4.11, 19.342], [5.229, 5.037, 13.745], [8.07, 2.89, 14.533], [6.338, 6.434, 19.232], [5.461, 3.251, 19.139], [4.822, 8.793, 11.404], [7.765, 2.023, 12.93], [6.61, 3.292, 15.359]]}, "structure_after_r2SCAN": {"cell_angstrom": [10.5, 10.5, 30.0], "elements": "Si O Si O O O O O O Si O O Si O O O Si O O O Si O O O Si O O O O O Si O Si Si Si Si Si Si O O O O O Si Si O O O Si O O Si O Si Si O O Si O Si O O O O Si O O O O O Si O O Hf O O O O O O O O Hf Hf O Hf O O Hf O O O O O O O O O Hf Hf Hf Hf Hf Hf Hf O Hf O O O O O Hf Hf Hf Hf O O O Hf O O O Hf O O O Hf O O O O O Hf Hf O O O O Hf O Hf O O O O O O In O Mo O In O O O O Mo O O O Mo Mo Mo O O O Mo O O O O O", "tags": "00101001100001000111111100000101000011100011011011010110011001000110111021122122111211212121211222121211122111121121221122221122221212211212122111111111111111111111111111111", "positions_angstrom": [[4.132, 8.754, 5.725], [2.688, 8.373, 5.023], [10.174, 0.071, 11.693], [7.721, 10.191, 6.086], [0.204, 7.003, 12.119], [3.812, 10.216, 6.332], [1.936, 1.716, 5.843], [4.339, 3.063, 10.045], [6.341, 0.455, 11.739], [5.612, 3.394, 6.437], [0.353, 2.418, 7.933], [10.269, 0.332, 6.439], [8.254, 7.881, 8.26], [9.542, 3.152, 10.025], [8.756, 3.938, 7.695], [3.432, 5.638, 8.143], [9.342, 2.672, 8.526], [1.932, 2.219, 10.361], [2.597, 2.267, 12.921], [6.927, 2.494, 10.33], [3.63, 7.852, 11.29], [6.313, 5.014, 10.07], [4.672, 2.383, 14.338], [1.349, 6.208, 9.622], [0.407, 1.832, 6.395], [3.043, 1.366, 8.113], [9.001, 9.326, 8.243], [4.945, 4.82, 6.013], [0.233, 7.231, 5.344], [8.69, 5.451, 11.351], [9.237, 6.753, 5.783], [3.286, 7.904, 9.732], [8.638, 3.799, 6.068], [2.546, 6.866, 8.768], [3.883, 5.871, 6.588], [1.753, 7.31, 5.87], [0.769, 8.489, 12.021], [3.496, 1.4, 13.898], [3.99, 0.549, 10.39], [9.83, 2.774, 5.567], [2.514, 5.866, 5.693], [5.71, 3.415, 8.041], [0.293, 1.44, 12.224], [1.413, 2.561, 11.872], [7.04, 8.724, 5.867], [1.134, 4.46, 16.507], [10.322, 9.484, 12.966], [8.46, 1.379, 8.049], [5.843, 3.514, 9.637], [8.756, 0.457, 11.017], [4.424, 7.41, 6.613], [7.343, 6.09, 10.716], [5.634, 8.903, 5.063], [5.341, 6.543, 12.954], [7.542, 1.462, 11.417], [9.16, 6.843, 7.406], [8.917, 5.226, 5.355], [3.322, 1.834, 9.656], [7.83, 7.252, 9.682], [3.354, 1.25, 6.544], [6.888, 8.104, 7.388], [2.422, 8.44, 12.303], [7.098, 3.296, 5.771], [4.581, 2.198, 6.032], [8.854, 0.055, 7.198], [0.546, 9.527, 10.736], [4.153, 0.118, 13.026], [1.863, 7.658, 7.49], [6.708, 6.782, 12.059], [4.118, 6.422, 11.849], [4.868, 10.419, 11.562], [8.114, 7.74, 5.12], [9.644, 1.61, 24.894], [9.567, 6.901, 20.718], [9.007, 5.193, 17.114], [6.835, 1.608, 24.944], [9.645, 5.113, 24.892], [9.08, 4.377, 14.004], [1.905, 3.359, 23.133], [4.4, 8.609, 24.895], [10.711, 6.604, 15.415], [10.068, 9.018, 16.919], [2.077, 5.311, 19.622], [10.939, 10.357, 24.521], [9.419, 7.479, 18.745], [4.52, 3.28, 20.878], [4.395, 1.615, 24.89], [8.74, 5.094, 21.242], [8.273, 1.61, 23.422], [8.263, 1.844, 21.247], [4.436, 6.858, 22.936], [4.106, 5.693, 18.861], [9.651, 8.611, 24.895], [3.597, 0.511, 18.768], [8.766, 2.86, 18.909], [4.392, 5.113, 24.896], [6.834, 5.108, 24.946], [4.43, 3.366, 22.936], [4.938, 4.09, 15.273], [5.689, 6.859, 24.521], [0.941, 10.348, 21.164], [3.024, 5.11, 23.42], [9.724, 3.208, 20.772], [10.079, 3.611, 17.446], [6.165, 7.072, 21.152], [7.155, 3.36, 23.132], [10.942, 6.859, 24.517], [0.494, 1.735, 20.992], [4.914, 9.512, 16.043], [7.402, 0.318, 15.317], [5.267, 8.673, 20.6], [9.681, 3.358, 22.938], [3.598, 9.073, 14.598], [4.272, 10.38, 20.696], [8.272, 5.11, 23.421], [7.297, 1.61, 19.488], [9.684, 10.358, 22.937], [1.586, 5.11, 24.943], [5.882, 5.045, 16.943], [9.026, 7.104, 16.516], [1.585, 1.608, 24.948], [6.842, 8.611, 24.947], [7.159, 10.358, 23.129], [5.685, 3.36, 24.519], [6.354, 0.598, 17.942], [5.651, 1.438, 20.686], [7.16, 6.861, 23.135], [5.692, 10.358, 24.52], [1.908, 10.36, 23.133], [4.435, 10.356, 22.938], [0.979, 6.484, 20.624], [9.685, 6.861, 22.935], [8.646, 10.502, 18.966], [3.028, 8.611, 23.421], [3.021, 1.61, 23.422], [3.208, 1.579, 21.378], [3.053, 4.78, 21.288], [1.911, 6.861, 23.127], [3.088, 3.244, 19.268], [10.935, 3.358, 24.521], [9.489, 2.354, 15.808], [8.277, 8.61, 23.422], [1.592, 8.608, 24.944], [3.32, 5.307, 15.486], [1.87, 6.574, 17.877], [7.419, 8.501, 17.018], [10.197, 8.909, 20.673], [3.965, 2.733, 16.769], [0.065, 4.943, 10.482], [1.252, 1.988, 17.564], [1.839, 6.149, 16.158], [7.915, 8.054, 21.3], [9.104, 6.398, 13.238], [0.928, 4.051, 12.076], [8.114, 7.087, 14.811], [5.654, 5.063, 20.91], [2.801, 0.447, 14.996], [9.954, 9.346, 18.655], [0.964, 10.207, 19.036], [4.946, 7.798, 13.879], [2.674, 9.235, 21.205], [6.569, 9.979, 16.548], [5.772, 5.173, 18.704], [2.939, 1.988, 17.975], [2.445, 7.822, 15.489], [10.949, 4.144, 19.298], [5.53, 5.167, 13.755], [8.39, 2.883, 14.506], [6.804, 6.545, 19.201], [5.987, 3.359, 19.114], [4.901, 8.84, 11.366], [7.962, 2.119, 12.87], [6.934, 3.284, 15.349]]}, "run_times": ["melt and quench of 2 cells with the learned potential PET-MAD, 64 runs (173 atoms): 3,303 to 6,552 s each on 4 vCPUs (AMD EPYC).", "r²SCAN relaxation, 128 runs (173 atoms): 122 to 1,024 s each on 16 vCPUs (AMD EPYC, Intel Xeon).", "HSE06 single point, 3 runs (173 atoms): 577 to 1,211 s each on 16 vCPUs (AMD EPYC, Intel Xeon)."]}